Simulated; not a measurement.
{"formula": "Ga2Te3", "space_group": "Imm2", "property": "phonon spectrum", "method": {"name": "harmonic phonons by finite displacements in r²SCAN+rVV10", "program": "The DFT code for the forces and phonopy 4.13 for the dynamical matrices, with our own scripts for the force constants, their interpolation and the sums", "known_error": "In our tests of r²SCAN on insulators without moments, the highest optical frequency at Γ, without any longitudinal shift, was typically 1.3% from the measured one (91 crystals) and the entropy at 298 K 1.2% (62), with nine in ten within about 6 and 4%, but one soft polar mode was 30% too low. Those tests had phonopy's usual interpolation, and not this one, which hasn't been tested against measurement. It's least sure for the softest sound waves, which it can make too stiff or too soft, and so for the displacements, above all in layers, chains or molecules."}, "notes": ["The force constants are from frozen waves at 5 distinct wavevectors, on a superlattice that is at least 8 Å across.", "The LO–TO splitting is from Born charges and ε∞ found by perturbation theory with r²SCAN.", "The optical frequencies at Γ are without the shift of the longitudinal modes.", "On a superlattice under 10 Å across the displacements may be off by 5% or more, since it has few of the long waves on which they rest.", "The sums over the modes are given whether or not the crystal survives to each temperature, and leave out anharmonicity and thermal expansion.", "An instability between the calculated wavevectors could be missed, as could a weak one to a uniform strain.", "The Debye temperature is that of a Debye spectrum with the same mean frequency, and can lie far from the usual one, which rests on the sound waves.", "Wavevectors q are in the reciprocal axes of the conventional cell. After ≡ comes the shortest equivalent one.", "The values leave out spin–orbit coupling.", "The remaining notes are on the crystal's structure and ground state.", "Without spin–orbit coupling, a narrow gap in r²SCAN+rVV10 of a compound of Sb, Te, Hg or Tl can be too wide as well as too narrow."], "structure": {"cell": {"a": 4.155, "b": 12.533, "c": 6.013}, "sites": [["Ga", "4d", 0, 0.1613, 0], ["Te", "2a", 0, 0, 0.2603], ["Te", "4d", 0, 0.3439, 0.2208]], "relaxed_in": "r²SCAN+rVV10", "starting_structure": "a calculated one from the Materials Project"}, "values": {"has_imaginary_modes": false, "highest_frequency_cm-1": 243, "optical_frequencies_at_gamma_cm-1": [34, 62, 81, 93, 105, 142, 168, 171, 198, 204, 224, 230], "highest_longitudinal_frequency_at_gamma_cm-1": 241, "frequencies_at_zone_boundary_cm-1": {"q = (0, 0, 1) ≡ (0, 1, 0)": [26, 30, 38, 55, 60, 65, 76, 107, 141, 167, 172, 194, 217, 235, 243], "q = (0, 1/2, 1/2)": [27, 38, 44, 45, 47, 66, 81, 122, 138, 168, 172, 204, 209, 229, 241], "q = (1/2, 0, 1/2)": [38, 48, 62, 73, 82, 83, 90, 134, 136, 180, 181, 192, 200, 219, 228], "q = (1/2, 1/2, 0)": [52, 61, 61, 70, 73, 79, 81, 128, 138, 177, 179, 198, 206, 218, 231]}, "dispersion_cm-1": {"(ζ, 0, 0)": {"ζ = 0": [0, 0, 0, 35, 62, 81, 93, 105, 142, 168, 197, 198, 204, 224, 230], "ζ = 1/4*": [29, 38, 56, 57, 72, 85, 91, 109, 138, 174, 188, 201, 204, 219, 229], "ζ = 1/2*": [48, 60, 63, 69, 72, 77, 87, 130, 136, 178, 178, 199, 205, 218, 231], "ζ = 3/4*": [38, 53, 55, 60, 63, 73, 86, 116, 136, 172, 180, 197, 209, 226, 236], "ζ = 1": [26, 30, 38, 55, 60, 65, 76, 107, 141, 167, 172, 194, 217, 235, 243]}, "(0, ζ, 0)": {"ζ = 0": [0, 0, 0, 34, 62, 81, 93, 105, 142, 168, 171, 198, 209, 230, 241], "ζ = 1/4*": [9, 15, 21, 33, 62, 79, 90, 106, 142, 168, 171, 198, 210, 231, 241], "ζ = 1/2*": [18, 28, 32, 40, 59, 75, 83, 108, 142, 167, 172, 196, 213, 233, 241], "ζ = 3/4*": [24, 30, 36, 53, 56, 73, 75, 108, 141, 167, 172, 195, 216, 235, 242], "ζ = 1": [26, 30, 38, 55, 60, 65, 76, 107, 141, 167, 172, 194, 217, 235, 243]}, "(0, 0, ζ)": {"ζ = 0": [0, 0, 0, 34, 62, 81, 95, 105, 142, 168, 171, 204, 210, 224, 237], "ζ = 1/4*": [24, 28, 31, 35, 58, 73, 83, 117, 140, 169, 170, 205, 211, 225, 238], "ζ = 1/2*": [28, 40, 44, 44, 45, 59, 84, 128, 133, 168, 172, 204, 212, 227, 241], "ζ = 3/4*": [29, 30, 36, 51, 54, 58, 86, 120, 137, 167, 173, 198, 214, 231, 243], "ζ = 1": [26, 30, 38, 55, 60, 65, 76, 107, 141, 167, 172, 194, 217, 235, 243]}}, "density_of_states": {"bin_width_cm-1": 20, "percent_of_modes": [0, 8, 15, 14, 9, 3, 10, 1, 10, 8, 11, 10, 1]}, "mean_frequency_cm-1": 126, "mean_frequency_by_element_cm-1": {"Ga": 160, "Te": 103}, "debye_temperature_of_the_mean_frequency_K": 242, "widest_gap_cm-1": 25, "branch_groups": [{"branches": 7, "range_cm-1": [0, 97], "kinetic_energy_percent": {"Te": 75, "Ga": 25}}, {"branches": 2, "range_cm-1": [105, 142], "kinetic_energy_percent": {"Te": 95}}, {"branches": 6, "range_cm-1": [167, 243], "kinetic_energy_percent": {"Ga": 69, "Te": 31}}], "zero_point_energy_meV_per_atom": 23.5, "vibrational_free_energy_meV_per_atom": {"50 K": 22, "100 K": 15, "200 K": -12, "298 K": -51, "600 K": -213, "1000 K": -488}, "vibrational_entropy_J_per_K_mol_atoms": {"50 K": 8.0, "100 K": 18.4, "200 K": 33.0, "298 K": 42.4, "600 K": 59.5, "1000 K": 72.1}, "isochoric_heat_capacity_J_per_K_mol_atoms": {"50 K": 11.3, "100 K": 18.6, "200 K": 22.9, "298 K": 24.0, "600 K": 24.7, "1000 K": 24.9}, "isochoric_specific_heat_at_298_K_J_per_g_K": 0.23, "mean_on_site_force_constant_N_per_m": {"Ga": 125, "Te": 106}, "rms_displacement_along_one_axis_at_298_K_Å": {"Ga": 0.122, "Te": 0.122}, "rms_displacement_along_one_axis_at_0_K_Å": {"Ga": 0.047, "Te": 0.043}, "rms_displacement_by_axis_at_298_K_Å": {"Ga": {"a": 0.124, "b": 0.117, "c": 0.125}, "Te": {"a": 0.133, "b": 0.115, "c": 0.117}}}, "measured": ["Measured on Ga2Te3 (zinc-blende, F-43m): Debye temperature 245 K (polycrystal, from elastic constants, sound velocities).", "Measured on Ga2Te3 (cubic zinc blende with disordered cation vacancies, F-43m): heat capacity 125.1 J/(mol K) (powder, 298 K, Tian-Calvet and relaxation calorimetry).", "Measured on Ga2Te3 (cubic, F-43m): standard entropy 213.4 J/(mol K) (298 K).", "Measured on Ga2Te3 (F-43m): standard entropy 53.2 cal/(mol K), or 44.5 J/(K·mol of atoms) (298 K).", "Measured on Ga2Te3 (F-43m): standard entropy 222.59 J/(mol K) (298 K)."], "ground_state": {"method": "r²SCAN+rVV10", "program": "dft", "energy_above_hull_meV_per_atom": 11, "magnetic_order": "none"}, "notes_on_the_results": {"notes": ["For the interpolation, each force constant, apart from the dipoles' part, which is summed by Ewald's method, is shared among its pair's periodic images, with weights that fall as the seventh power of their distance, and the shares are then adjusted to meet Born and Huang's conditions of rotational invariance and zero stress. That leaves the modes at the superlattice's own wavevectors as they were calculated.", "The zone's boundary is listed only where a wave doubles the cell. The softest mode there has 65% of its kinetic energy on Te and 35% on Ga, and moves the atoms mostly along a.", "The dispersion's lines are in the reciprocal axes of the conventional cell, and run from Γ up to the wave that doubles the primitive cell. A point with * is interpolated, which is least sure for the lowest branches, and can make a real mode imaginary, or an imaginary one real. At ζ = 0 the longitudinal modes have their shift for that direction. On a superlattice under 10 Å across, a low mode with * can be off by half or more, as one was in our test of HfVGe.", "The remaining notes are on the crystal's structure and ground state.", "The crystal lies 11 meV per atom above another structure of this formula, one from the Materials Project in space group Cc."]}, "run_times": {"this_property": ["r²SCAN+rVV10 single point (5 atoms, 384 k-points): 23 s on 4 vCPUs (AMD EPYC).", "r²SCAN+rVV10 single point, 41 runs: from 8 s (5 atoms, 384 k-points) to 30 s (10 atoms, 192 k-points) on 16 vCPUs (AMD EPYC), summing to 14 min.", "r²SCAN DFPT permittivity and Born charges with their ground state (5 atoms, 243 k-points, further k-points of its own for the field's response): 45 s on 16 vCPUs (AMD EPYC).", "phonopy, phonon spectrum and thermal properties from given force constants (5 atoms): 2 s on 4 vCPUs (Intel Xeon).", "phonopy, phonon spectrum and thermal properties from given force constants (5 atoms): 7 s on 1 vCPU (Intel Xeon).", "phonopy, phonon density of states from given force constants (5 atoms): 3 s on 1 vCPU (Intel Xeon).", "phonopy, phonon dispersion from given force constants (5 atoms): 1 s on 1 vCPU (Intel Xeon).", "Together these used 4.0 vCPU-hours."]}}